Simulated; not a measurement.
{"formula": "Ni2P", "space_group": "P-62m", "property": "relaxed structure and ground state", "method": {"name": "vdW-DF2", "program": "VASP 6.6.1", "in_general": "The crystal is relaxed with density functional theory in VASP, a plane-wave PAW code, using vdW-DF2, a nonlocal van der Waals functional, with spin. DFT starts from a learned potential's guess (PET-MAD or PET-OMat) where that lies near the starting structure, and from the starting structure too where the guess goes far. A few collinear magnetic orders are tried wherever a moment survives, and the relaxation keeps the starting symmetry unless such an order lowers it. All this is at 0 K, for perfectly ordered crystals, without zero-point energy, spin–orbit coupling or a Hubbard U. VASP gives the energies, forces and stresses, and our own optimiser moves the atoms and the cell, with the stress corrected for the finite cutoff."}, "structure": {"cell": {"a": 6.035, "c": 3.516}, "sites": [["Ni", "3f", 0.3921, 0, 0], ["Ni", "3g", 0.7371, 0, 0.5], ["P", "1a", 0, 0, 0], ["P", "2d", "1/3", "2/3", 0.5]], "relaxed_in": "vdW-DF2", "starting_structure": "a measured one from the Crystallography Open Database", "before_relaxation": {"space_group": "P-62m", "cell": {"a": 5.859, "c": 3.382}, "sites": [["Ni", "3f", 0.4043, 0, 0], ["Ni", "3g", 0.7425, 0, 0.5], ["P", "1a", 0, 0, 0], ["P", "2d", "1/3", "2/3", 0.5]]}}, "values": {"volume_Å3_per_atom": 12.32, "density_g_per_cm3": 6.67, "formation_energy_eV_per_atom": -0.225, "band_gap_eV": 0.0, "magnetic_order": "none"}, "measured": ["Measured at an unlisted temperature: a = 5.859 Å and c = 3.382 Å (Arkiv foer Kemi 23, 335, 1965; COD 1537576). The relaxed volume is 10.3% larger. In the measured cell, the relaxed fractional coordinates put every atom within 0.08 Å of its measured place."], "notes_on_the_results": {"notes": ["Relaxed Ni₂P: space group P-62m, 9 atoms in the primitive cell, 12.32 Å³ per atom, 6.67 g/cm³", "Neighbours: Ni1 has 5 P (1 at 2.37 and 4 at 2.56 Å) and 6 Ni (2 at 2.72 and 4 at 2.73 Å). Ni2 has 4 P (2 at 2.25 and 2 at 2.37 Å) and 8 Ni (2 at 2.72, 4 at 2.73 and 2 at 2.75 Å) [NiP₄ tetrahedron, angles 96 to 115°]. P1 has 9 Ni at 2.37 Å [PNi₉ tricapped trigonal prism]. P2 has 9 Ni (3 at 2.25 and 6 at 2.56 Å).", "Formation energy: −0.225 eV per atom, from ferromagnetic fcc Ni (space group Fm-3m) and black P (space group Cmce; measured enthalpies usually start from red P or else from white P, which lies higher).", "Magnetism: no moments. No lower state came from starting with parallel or opposed spins.", "Band gap (vdW-DF2): none, so it is a metal. The density of states at the Fermi level, averaged over about 0.1 eV, is 0.79 per eV per atom."]}, "run_times": {"this_calculation": ["VASP, vdW-DF2 single point, 11 runs (9 atoms): from 48 s (243 k-points, light settings) to 2.4 min (243 k-points, spin-polarised, light settings) on 16 vCPUs, summing to 17 min.", "VASP, vdW-DF2 single point, 2 runs (18 atoms, spin-polarised, light settings): 3.4 min (135 k-points) and 3.8 min (162 k-points) on 32 vCPUs.", "The learned potential PET-OMat, finite-difference Hessian to precondition DFT's relaxation (9 atoms): 9 s on 4 vCPUs (AMD EPYC).", "VASP, vdW-DF2 relaxation (9 atoms, 225 k-points, 3 steps): 3.0 min on 16 vCPUs (AMD EPYC).", "VASP, vdW-DF2 single point with band energies (9 atoms, 539 k-points, bands at 116 k-points): 2.4 min on 16 vCPUs (Intel Xeon).", "Together these used 9.9 vCPU-hours."]}}